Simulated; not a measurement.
{"formula": "AcPtSn2", "space_group": "Cmcm", "property": "orbital make-up of the electronic states", "method": {"name": "r²SCAN, with Löwdin's projections of the states", "program": "our DFT code", "known_error": "In our tests on 61 crystals, our DFT code and VASP agreed within 0.05 eV on a centre and 1 point on a share nine times in ten, but another choice of orbitals often changes a share by 10 to 60% of itself, and typically moves a centre by 0.1 eV, or by 0.3 for an early metal's d and 0.7 for a metal's p."}, "notes": ["Our DFT code projects the states on free atoms' orbitals, made orthogonal by Löwdin's method, and our own script averages over energy, so counts and shares are approximate.", "A shell's centre is the mean energy of the middle 80% of its filled states, over all its element's atoms, and its marks are the means around their 10% and 90% points. Its count includes its share of the bonds, so a formally empty shell has one too.", "Energies are from the Fermi level, and states are counted down to −12 eV, or −17 for Ac 6d, Sn 5s and Sn 5p. A shell may have gaps between its marks, so its centre is a mean and needn't be a level. Weight in a distant band can pull a mark far out, and the centre too.", "Densities of states are of both spins, and are converged to about 5%, except beside narrow peaks and in dips. Those at the Fermi level are averaged over about 0.1 eV, so beside a steep edge they take in its tail.", "The rest of the states lies in shells that aren't named, such as most elements' outer s, or in no orbital, as between the atoms. Most metals' empty p shells aren't projected on, so their neighbours' counts and shares take in part of that weight.", "The d shell of Ac is wide enough to take in part of the neighbours' states, so its weight in the filled states and at the Fermi level can be too high.", "The f shell of Ac is empty in the free atom, so its count is mixed in from other states, and its weight in the filled states and at the Fermi level depends much on the projection.", "These states are calculated without spin–orbit coupling, which would split Pt 5d and Sn 5p."], "caution": "The crystal's structure or ground state is in some doubt; see the notes after the results.", "structure": {"cell": {"a": 4.667, "b": 19.175, "c": 4.748}, "sites": [["Ac", "4c", 0, 0.1101, 0.25], ["Pt", "4c", 0, 0.3207, 0.25], ["Sn", "4c", 0, 0.4586, 0.25], ["Sn", "4c", 0, 0.7491, 0.25]], "relaxed_in": "r²SCAN", "starting_structure": "a calculated one, made by putting other elements into a structure from the Materials Project or the Crystallography Open Database and relaxing it with the learned potential PET-OMat"}, "values": {"filled_shells": {"Ac 6d": {"electrons_per_atom": 2.2, "centre_eV": -2.77, "lower_mark_eV": -8.1, "upper_mark_eV": -0.5}, "Ac 5f": {"electrons_per_atom": 0.4, "centre_eV": -3.28, "lower_mark_eV": -8.0, "upper_mark_eV": -0.5}, "Pt 5d": {"electrons_per_atom": 9.0, "centre_eV": -3.73, "lower_mark_eV": -5.2, "upper_mark_eV": -2.1}, "Sn 5s": {"electrons_per_atom": 1.3, "centre_eV": -7.87, "lower_mark_eV": -9.9, "upper_mark_eV": -2.8}, "Sn 5p": {"electrons_per_atom": 2.7, "centre_eV": -3.24, "lower_mark_eV": -7.5, "upper_mark_eV": -0.8}}, "states_at_the_fermi_level_per_eV_per_atom": 0.38, "mean_states_per_eV_per_atom_in_ranges_from_the_fermi_level": {"−1.5 to 0 eV": 0.51, "−0.3 to 0 eV": 0.4, "0 to 0.3 eV": 0.34, "0 to 1.5 eV": 0.35}, "shares_at_the_fermi_level_percent": {"Sn 5p": 34, "Ac 6d": 30, "Pt 5d": 16, "Sn 5s": 8, "Ac 5f": 6, "the rest": 7}, "states_at_the_fermi_level_per_eV_per_atom_of_its_element": {"Ac 6d": 0.46, "Ac 5f": 0.088, "Pt 5d": 0.24, "Sn 5s": 0.058, "Sn 5p": 0.26}}, "ground_state": {"method": "r²SCAN", "program": "our DFT code", "energy_above_hull_meV_per_atom": 0, "magnetic_order": "none"}, "notes_on_the_results": {"notes": ["Within 1.5 eV of the Fermi level the density of states, per eV and atom and averaged over about 0.1 eV, is highest (0.64) at the lower end of that range. Within 1.5 eV of the Fermi level it is lowest (0.26) at +0.85 eV.", "The remaining notes are on the crystal's structure and ground state.", "Learned potentials relaxed some other structures of this formula and put them higher, and DFT didn't calculate them, so one may still be lower."]}, "run_times": {"this_property": ["Our DFT code, r²SCAN single point with density of states (8 atoms, 8×8×8 k-mesh, 3,150-point k-mesh for the density of states): 82 s on 16 vCPUs (Intel Xeon)."]}}